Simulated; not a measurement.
{"formula": "Hf3N4", "space_group": "Fd-3m", "property": "relaxed structure and formation energy", "method": {"name": "r²SCAN", "program": "dft", "known_error": "On compounds other than oxides and halides in our tests, it missed measured formation enthalpies by 0.06 eV per atom and volumes by 1.6% on average. Its competing phases and elements may have used one too. Put on one zero, their energies agreed within 0.13 meV per atom in nine of ten, but about one magnetic run in fifty ended in another state."}, "notes": ["A learned potential took the relaxation's first steps, and DFT finished it. No distortion of lower symmetry was looked for, except any that an order of spins or orbitals brings, so the crystal may be unstable against one.", "The values with spin–orbit coupling rest on a further run, with no atom moved. All the others leave it out.", "The hull is built from a list of measured and predicted phases of these elements, in the same method. Most of those were relaxed by a learned potential and then loosely by DFT, which in a few left the potential's cell as it was.", "In our tests the cohesive energies of 22 transition metals missed by 0.4 eV per atom on average, and a compound carries its elements' errors in proportion.", "A label such as Hf1 counts that element's sites, in the structure's order.", "The formation energy is relative to hcp Hf and N₂ molecules.", "The relaxed crystal is itself among the listed phases, one from the Materials Project.", "The gap in r²SCAN is typically 20 to 30% too narrow, by our tests."], "values": {"formation_energy_eV_per_atom": -1.857, "energy_above_hull_meV_per_atom": 17, "cohesive_energy_eV_per_atom": 7.32, "band_gap_eV": 1.29, "gap_is_direct": false, "least_direct_gap_eV": 1.45, "density_g_per_cm3": 10.63, "volume_Å3_per_atom": 13.2, "magnetic_order": "none", "formation_energy_with_spin_orbit_eV_per_atom": -1.854, "band_gap_with_spin_orbit_eV": 1.3, "least_direct_gap_with_spin_orbit_eV": 1.42, "dimensions_of_bonding": 3, "is_polar": false, "nearest_neighbours_Å": {"Hf–N": 2.08}, "neighbours": {"Hf1": "4 N at 2.08 Å and 12 Hf at 3.75 Å [HfN₄ tetrahedron]", "Hf2": "6 N at 2.19 Å and 12 Hf (6 at 3.20 and 6 at 3.75 Å) [HfN₆ octahedron, angles 86 to 94°]", "N": "4 Hf (1 at 2.08 and 3 at 2.19 Å)"}, "lowest_mixture_of_other_formulas": [{"formula": "Hf4N5", "space_group": "I4/m", "share_of_atoms": 0.964, "formation_energy_eV_per_atom": -1.855, "structure_is_from": "Alexandria"}, {"formula": "N2", "space_group": "Pa-3", "share_of_atoms": 0.036, "formation_energy_eV_per_atom": -0.016, "structure_is_from": "the Materials Project"}], "energy_above_that_mixture_meV_per_atom": -68}, "measured": ["Measured on Hf3N4 (I-43d): band gap 2.05 eV (soft X-ray absorption and emission spectroscopy).", "Measured on Hf3N4 (I-43d): band gap 1.8 eV (at an unstated temperature, by x-ray absorption and emission).", "Measured on Hf3N4 (cubic Th3P4 type, I-43d): band gap 1.8 eV (nearly direct; spectroscopy combined with theory, soft X-ray spectroscopy).", "Measured on Hf3N4 (cubic (c-Hf3N4), I-43d): density 13.06 g/cm³.", "Measured on Hf3N4 (I-43d): volume 10.75 Å³/atom (diffraction)."], "structure": {"origin_choice": 2, "cell": {"a": 9.042}, "sites": [["Hf", "8a", 0.125, 0.125, 0.125], ["Hf", "16d", 0.5, 0.5, 0.5], ["N", "32e", 0.2577, 0.2577, 0.2577]], "relaxed_in": "r²SCAN", "before_relaxation": {"source": "a calculated one from the Alexandria database", "space_group": "Fd-3m", "origin_choice": 2, "cell": {"a": 9.07}, "sites": [["Hf", "8a", 0.125, 0.125, 0.125], ["Hf", "16d", 0.5, 0.5, 0.5], ["N", "32e", 0.2578, 0.2578, 0.2578]]}}, "notes_on_the_results": {"notes": ["Through its 4 N, Hf1 shares corners with 12 Hf (Hf–N–Hf 123°). Through its 6 N, Hf2 shares edges with 6 Hf, and corners with 6 Hf (Hf–N–Hf 123°).", "The crystal lies 17 meV per atom above another structure of this formula, one from OQMD in space group C2/m. That structure has a formation energy of −1.875 eV per atom and 13.1 Å³ per atom, and is listed with 7 atoms in its primitive cell. On its own mesh of k-points, that structure's gap is 1.3 eV in r²SCAN.", "No moments survive from a start with parallel spins.", "The band gap is indirect, from X to Γ. The least direct gap lies at Γ."]}, "run_times": {"relaxation_and_ground_state": ["The learned potential PET-MAD, first guess at the structure, which DFT may not use (14 atoms): 13 s on 4 vCPUs (Intel Xeon).", "r²SCAN single point, 3 runs (14 atoms): from 6 s (6×6×6 k-mesh) to 9 s (4×4×4 k-mesh, spin-polarised) on 4 vCPUs (AMD EPYC), summing to 21 s.", "r²SCAN relaxation (14 atoms, 4×4×4 k-mesh, 5 steps): 9 s on 4 vCPUs (AMD EPYC).", "r²SCAN single point with band energies, 2 runs (14 atoms, 4×4×4 k-mesh): 9 s (bands at 11 k-points) and 10 s (bands at 32 k-points) on 4 vCPUs (AMD EPYC).", "r²SCAN+SOC single point with band energies (14 atoms, 3×3×3 k-mesh, bands at 6 k-points): 18 s on 4 vCPUs (AMD EPYC).", "Together these used 5.3 vCPU-minutes."]}}